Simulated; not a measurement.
{"formula": "PaPSe", "space_group": "I4/mmm", "property": "relaxed structure and formation energy", "method": {"name": "r²SCAN", "program": "dft", "known_error": "On compounds of Pa to Cm in our tests, with or without rVV10, it missed over 50 measured formation enthalpies by 0.07 to 0.08 eV per atom and 147 volumes by 2.2% on average. Its competing phases and elements may have used any of our builds. Put on one zero, their energies agreed within 0.13 meV per atom in nine of ten, but about one magnetic run in fifty ended in another state."}, "notes": ["A learned potential took the relaxation's first steps, and DFT finished it. No distortion of lower symmetry was looked for, except any that an order of spins or orbitals brings, so the crystal may be unstable against one.", "The values with spin–orbit coupling rest on a further run, with no atom moved and the spins started along c. All the others leave it out. With Pa to Cm we haven't tested the coupling's effect on the formation energy against measurement, and it can differ much between functionals and between programs.", "The hull is built from a list of measured and predicted phases of these elements, in the same method. Most of those were relaxed by a learned potential and then loosely by DFT, which in a few left the potential's cell as it was.", "In our tests the cohesive energies of Th to Cm missed by up to 1 eV per atom.", "The states at the Fermi level are averaged over about 0.1 eV.", "Few compounds of Pa have been made, so a missing competing phase is likelier than usual.", "Protactinium has no stable isotope, so this crystal is radioactive.", "DFT can miss strong correlation in the 5f bands of protactinium, so the real states at the Fermi level may be quite different."], "caution": "Some of these results are doubtful; see the notes after them.", "values": {"formation_energy_eV_per_atom": -1.392, "energy_above_hull_meV_per_atom": 13, "cohesive_energy_eV_per_atom": 5.49, "band_gap_eV": 0.0, "states_at_fermi_level_per_eV_per_atom": 0.69, "unenhanced_sommerfeld_coefficient_mJ_per_K2_per_mol_of_atoms": 1.62, "density_g_per_cm3": 8.87, "volume_Å3_per_atom": 21.28, "magnetic_order": "antiferromagnetic", "kind_of_order_is_decided_in_this_method": false, "net_moment_μB_per_formula_unit": 0.0, "formation_energy_with_spin_orbit_eV_per_atom": -1.406, "band_gap_with_spin_orbit_eV": 0.0, "states_at_fermi_level_with_spin_orbit_per_eV_per_atom": 1.04, "dimensions_of_bonding": 3, "is_polar": false, "nearest_neighbours_Å": {"Pa–P": 2.78, "Pa–Se": 3.01}, "neighbours": {"Pa": "4 P at 2.78 Å and 5 Se (4 at 3.01 and 1 at 3.12 Å)", "P": "4 Pa at 2.78 Å and 4 P at 2.82 Å", "Se": "5 Pa (4 at 3.01 and 1 at 3.12 Å)"}, "shortest_distances_of_other_pairs_Å": {"Pa–Pa": 3.86}, "lowest_mixture_of_other_formulas": [{"formula": "PaSe2", "space_group": "Pnma", "share_of_atoms": 0.5, "formation_energy_eV_per_atom": -1.641, "structure_is_by_analogy": true}, {"formula": "PaP2", "space_group": "I4mm", "share_of_atoms": 0.5, "formation_energy_eV_per_atom": -1.168, "structure_is_by_analogy": true}], "energy_above_that_mixture_meV_per_atom": 13}, "structure": {"cell": {"a": 3.989, "c": 16.044}, "sites": [["Pa", "4e", 0, 0, 0.1203], ["P", "4c", 0, 0.5, 0], ["Se", "4e", 0, 0, 0.3146]], "relaxed_in": "r²SCAN", "before_relaxation": {"source": "a calculated one from the Alexandria database", "space_group": "I4/mmm", "cell": {"a": 3.975, "c": 16.102}, "sites": [["Pa", "4e", 0, 0, 0.1207], ["P", "4c", 0, 0.5, 0], ["Se", "4e", 0, 0, 0.3152]]}}, "notes_on_the_results": {"notes": ["Through its 4 P and 5 Se, Pa shares faces with 5 Pa, edges with 4 Pa, and corners with 8 Pa.", "The formation energy is relative to tetragonal Pa, black P (measured enthalpies usually start from red P or else from white P, which lies higher) and trigonal Se.", "Learned potentials relaxed some other structures of this formula and put them higher, and DFT didn't calculate them, so one may still be lower. The nearest is in space group P4/nmm, and is estimated to lie about 40 meV per atom higher.", "The relaxed crystal is itself among the listed phases, one from Alexandria.", "The magnetic order is undecided, since the lowest states are too close to rank with confidence. Only some starts reach its moments, and DFT often gives such a metal moments that the real one lacks, so this one's may not be real.", "Spin–orbit coupling's change in the states at the Fermi level is so large that it may come from a sharp peak in the density of states, and is then unreliable.", "The moments vanish in a run with spin–orbit coupling, so the magnetic order that is given may exist only without it."]}, "run_times": {"relaxation_and_ground_state": ["The learned potential PET-MAD, first guess at the structure, which DFT may not use (6 atoms): 13 s on 4 vCPUs (AMD EPYC).", "r²SCAN single point, 19 runs: from 8 s (6 atoms, 243 k-points, light settings) to 2.7 min (6 atoms, 800 k-points, spin-polarised) on 4 vCPUs (Intel Xeon), summing to 9.5 min.", "r²SCAN single point, 5 runs (12 atoms, spin-polarised): from 7 s (200 k-points, light settings) to 34 s (400 k-points) on 16 vCPUs (Intel Xeon), summing to 86 s.", "r²SCAN relaxation (6 atoms, 400 k-points, 6 steps): 25 s on 4 vCPUs (Intel Xeon).", "r²SCAN relaxation, 4 runs (4 steps): from 7 s (6 atoms, 800 k-points) to 77 s (12 atoms, 400 k-points, spin-polarised) on 16 vCPUs (Intel Xeon), summing to 1.9 min.", "r²SCAN single point with band energies (12 atoms, 400 k-points, bands at 282 k-points, spin-polarised): 39 s on 16 vCPUs (Intel Xeon).", "r²SCAN single point with density of states (12 atoms, 80 k-points, 640-point k-mesh for the density of states, spin-polarised): 26 s on 16 vCPUs (Intel Xeon).", "r²SCAN+SOC single point with density of states, 2 runs (12 atoms, 80 k-points, 640-point k-mesh for the density of states): 2.1 to 3.7 min each on 16 vCPUs (Intel Xeon).", "r²SCAN+SOC single point with density of states (12 atoms, 80 k-points, 640-point k-mesh for the density of states): 12 min on 32 vCPUs (Intel Xeon).", "Together these used 9.6 vCPU-hours."]}}